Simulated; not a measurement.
{"formula": "KVO3", "space_group": "Pbcm", "property": "lattice thermal conductivity", "of": {"temperature_K": 600}, "method": {"name": "the phonons' Boltzmann equation by relaxation times, with three-phonon and isotope scattering, and wave-like tunnelling between branches, on forces from r²SCAN", "program": "The DFT code and phono3py 4.13, with our own scripts for the force constants", "known_error": "In our tests near 300 K, some in PBEsol, crystals that were too anharmonic for this method or had imaginary modes came out at 0.3 to 4 times the measured value."}, "notes": ["An element's sites are numbered in the order in which the structure lists them.", "Wavevectors q are in the reciprocal axes of the conventional cell.", "The remaining notes are on the crystal's structure and ground state.", "In a chromate or an alkali metal's vanadate, the gap in r²SCAN can be too wide, as four were by 15 to 23% in our tests."], "caution": "Some of these results are doubtful; see the notes after them.", "values": {"conductivity_W_per_m_K": null}, "structure": {"cell": {"a": 5.189, "b": 10.683, "c": 5.653}, "sites": [["K", "4d", 0.0616, 0.1041, 0.25], ["V", "4d", 0.4761, 0.8396, 0.25], ["O", "4c", 0.4126, 0.25, 0], ["O", "4d", 0.1594, 0.851, 0.25], ["O", "4d", 0.3932, 0.4787, 0.25]], "relaxed_in": "r²SCAN", "starting_structure": "a measured one from the Crystallography Open Database"}, "ground_state": {"method": "r²SCAN", "program": "dft", "energy_above_hull_meV_per_atom": 0, "magnetic_order": "none"}, "notes_on_the_results": {"notes": ["The conductivity isn't settled, since the fitted force constants give imaginary phonons, among them a long sound wave of 2i cm⁻¹ at q = (0, 0, 1/12) (in the Brillouin zone of Pbcm), moving the atoms mostly along a, with 36% of its kinetic energy on V, 35% on O (12% on O2 and 12% on O1) and 28% on K, which may be the fit's error or a real instability.", "With the imaginary modes simply left out, phono3py gives 1.5 W/(m K) at 600 K, as a mean over directions, with principal values from 1.0 to 2.2. That is by relaxation times and tunnelling, and without four-phonon scattering. It may be far off, and counts as no value. In our test in DFT, five real crystals with modes of up to 110i cm⁻¹ came out at 0.3 to 1.9 times their measured conductivities.", "A separate calculation of its harmonic spectrum, by frozen waves, found no imaginary mode at its own wavevectors."]}, "run_times": {"this_property": ["Drawing of randomly displaced supercells: 2 s on 4 vCPUs (AMD EPYC).", "r²SCAN single point, 28 runs: from 14 s (60 atoms, 2 k-points) to 23 s (80 atoms, 2 k-points) on 4 vCPUs (AMD EPYC), summing to 8.6 min.", "r²SCAN single point, 46 runs: from 9 s (80 atoms, 4 k-points) to 25 s (100 atoms, 6 k-points) on 16 vCPUs (AMD EPYC), summing to 10 min.", "r²SCAN DFPT permittivity and Born charges with their ground state (20 atoms, 36 k-points, further k-points of its own for the field's response): 10 s on 16 vCPUs (AMD EPYC).", "phono3py, harmonic phonons, after a fit of force constants to given forces (20 atoms, 315 q-points): 1.7 min on 16 vCPUs (AMD EPYC).", "phono3py, phonon Boltzmann transport by relaxation times with three-phonon scattering, after a fit of force constants to given forces (20 atoms, 315 q-points): 4.0 min on 16 vCPUs (AMD EPYC).", "Together these used 4.9 vCPU-hours."]}}